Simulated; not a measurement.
{"series": "Ions by the loss of Cl from MO2Cl2, in the gas", "what_changes": "the central atom, M", "about": "These values are gathered from the members' own records, and the series may have further members that aren't given here. A pair of members is compared in the methods that have both. The methods disagree on it if two put it in opposite orders, each by more than any stated margin, and it's otherwise too close to tell if one is within that margin. Signs are counted likewise. A percentage is null where the mean size is within the margin. Agreement between methods doesn't show that they're right.", "quantities": [{"quantity": "the threshold at 0 K of dissociative attachment, with the electron on what is lost, in eV", "methods_and_checks": ["A threshold is the least energy that an electron has to bring for the parts at rest, with no barrier or resonance calculated, and a negative one means that the step gives out energy. Single points in PySCF, in a triple-zeta basis with diffuse functions (quadruple zeta for CCSD(T)), on ωB97X-D3(BJ) structures, with a shared spin–orbit shift and, unless the value is vertical, zero-point energy. A member may never have been made. Each ion has the lowest form that any start reached. Other isomers weren't searched for, and may lie lower. Thresholds of attachment aren't checked against measurements."], "members": [{"member": "e⁻ + CrO2Cl2 → CrO2Cl + Cl⁻", "note": "ωB97M-V is 0.76 eV from CCSD(T) for this value, so the main value is unsure. CCSD(T) is unsure, since its triples move it by 1.08 eV for this value. Its own record has more doubts.", "ωB97M-V": -0.85, "PBE0-D3(BJ)": -0.61, "r²SCAN-D4": -0.16, "B2GP-PLYP-D3(BJ)": 2.78, "CCSD(T)": -0.09}, {"member": "e⁻ + MoO2Cl2 → MoO2Cl + Cl⁻", "ωB97M-V": 0.52, "PBE0-D3(BJ)": 0.69, "r²SCAN-D4": 0.81, "B2GP-PLYP-D3(BJ)": 0.85, "CCSD(T)": 0.67}, {"member": "e⁻ + WO2Cl2 → WO2Cl + Cl⁻", "ωB97M-V": 0.96, "PBE0-D3(BJ)": 1.1, "r²SCAN-D4": 1.16, "B2GP-PLYP-D3(BJ)": 1.21, "CCSD(T)": 1.04}, {"member": "e⁻ + ReO2Cl2 → ReO2Cl + Cl⁻", "ωB97M-V": -0.44, "PBE0-D3(BJ)": -0.17, "r²SCAN-D4": -0.09, "B2GP-PLYP-D3(BJ)": -0.28, "CCSD(T)": -0.44}, {"member": "e⁻ + RuO2Cl2 → RuO2Cl + Cl⁻", "ωB97M-V": -1.33, "PBE0-D3(BJ)": -1.16, "r²SCAN-D4": -1.03, "B2GP-PLYP-D3(BJ)": -1.02, "CCSD(T)": -1.22}, {"member": "e⁻ + OsO2Cl2 → OsO2Cl + Cl⁻", "ωB97M-V": -1.14, "PBE0-D3(BJ)": -0.97, "r²SCAN-D4": -0.96, "B2GP-PLYP-D3(BJ)": -0.94, "CCSD(T)": -1.06}, {"member": "e⁻ + IrO2Cl2 → IrO2Cl + Cl⁻", "note": "In the reference determinant of B2GP-PLYP-D3(BJ), IrO2Cl2 is a mixture of spins (⟨S²⟩ is 0.96, against 0.75 for a pure doublet), which makes B2GP-PLYP-D3(BJ) less sure.", "ωB97M-V": -2.27, "PBE0-D3(BJ)": -2.01, "r²SCAN-D4": -1.87, "B2GP-PLYP-D3(BJ)": -2.6, "CCSD(T)": -2.41}, {"member": "e⁻ + SO2Cl2 → SO2Cl + Cl⁻", "ωB97M-V": -1.02, "PBE0-D3(BJ)": -0.97, "r²SCAN-D4": -1.08, "B2GP-PLYP-D3(BJ)": -1.07, "CCSD(T)": -0.99}, {"member": "e⁻ + SeO2Cl2 → SeO2Cl + Cl⁻", "ωB97M-V": -1.59, "PBE0-D3(BJ)": -1.53, "r²SCAN-D4": -1.64, "B2GP-PLYP-D3(BJ)": -1.57, "CCSD(T)": -1.47}, {"member": "e⁻ + TeO2Cl2 → TeO2Cl + Cl⁻", "ωB97M-V": -1.39, "PBE0-D3(BJ)": -1.31, "r²SCAN-D4": -1.35, "B2GP-PLYP-D3(BJ)": -1.2, "CCSD(T)": -1.11}], "agreement": {"margin": 0.05, "all methods": {"on_each_member's_sign": {"agree": 9, "disagree": 1}, "on_each_pair's_order": {"agree": 38, "disagree": 5, "too_close_to_tell": 2}}, "PBE0-D3(BJ) against ωB97M-V": {"on_each_member's_sign": {"agree": 10, "disagree": 0}, "on_each_pair's_order": {"agree": 44, "disagree": 0, "too_close_to_tell": 1}, "mean_difference": 0.161, "mean_absolute_difference_as_percent_of_the_mean_size": 14.0, "mean_absolute_difference_in_changes_between_members_as_percent_of_their_mean_size": 8.5}, "r²SCAN-D4 against ωB97M-V": {"on_each_member's_sign": {"agree": 10, "disagree": 0}, "on_each_pair's_order": {"agree": 43, "disagree": 1, "too_close_to_tell": 1}, "mean_difference": 0.234, "mean_absolute_difference_as_percent_of_the_mean_size": 22.2, "mean_absolute_difference_in_changes_between_members_as_percent_of_their_mean_size": 23.7}, "B2GP-PLYP-D3(BJ) against ωB97M-V": {"on_each_member's_sign": {"agree": 9, "disagree": 1}, "on_each_pair's_order": {"agree": 40, "disagree": 4, "too_close_to_tell": 1}, "mean_difference": 0.471, "mean_absolute_difference_as_percent_of_the_mean_size": 47.5, "mean_absolute_difference_in_changes_between_members_as_percent_of_their_mean_size": 79.8}, "CCSD(T) against ωB97M-V": {"on_each_member's_sign": {"agree": 10, "disagree": 0}, "on_each_pair's_order": {"agree": 42, "disagree": 2, "too_close_to_tell": 1}, "mean_difference": 0.147, "mean_absolute_difference_as_percent_of_the_mean_size": 15.2, "mean_absolute_difference_in_changes_between_members_as_percent_of_their_mean_size": 21.6}}}, {"quantity": "the threshold at 0 K of dissociative ionisation, in eV", "methods_and_checks": ["A threshold is the least energy that an electron has to bring for the parts at rest, with no barrier or resonance calculated, and a negative one means that the step gives out energy. Single points in PySCF, in a triple-zeta basis with diffuse functions (quadruple zeta for CCSD(T)), on ωB97X-D3(BJ) structures, with a shared spin–orbit shift and, unless the value is vertical, zero-point energy. A member may never have been made. Each ion has the lowest form that any start reached. Other isomers weren't searched for, and may lie lower. The check that follows covers only the members that are marked as within it. On 16 measured thresholds of dissociative ionisation (of halomethanes, three hydrides and three carbonyls), ωB97M-V is off by a mean of 0.25 eV (2.1%), which passes the limit of 3% that was set beforehand, as do its trends."], "members": [{"member": "e⁻ + CrO2Cl2 → CrO2Cl⁺ + Cl + 2 e⁻", "ωB97M-V": 13.55, "PBE0-D3(BJ)": 13.63, "r²SCAN-D4": 13.75, "B2GP-PLYP-D3(BJ)": 13.42, "CCSD(T)": 13.52}, {"member": "e⁻ + MoO2Cl2 → MoO2Cl⁺ + Cl + 2 e⁻", "ωB97M-V": 13.54, "PBE0-D3(BJ)": 13.56, "r²SCAN-D4": 13.61, "B2GP-PLYP-D3(BJ)": 13.42, "CCSD(T)": 13.48}, {"member": "e⁻ + WO2Cl2 → WO2Cl⁺ + Cl + 2 e⁻", "ωB97M-V": 14.13, "PBE0-D3(BJ)": 14.09, "r²SCAN-D4": 14.15, "B2GP-PLYP-D3(BJ)": 13.99, "CCSD(T)": 13.99}, {"member": "e⁻ + ReO2Cl2 → ReO2Cl⁺ + Cl + 2 e⁻", "ωB97M-V": 13.07, "PBE0-D3(BJ)": 13.05, "r²SCAN-D4": 13.02, "B2GP-PLYP-D3(BJ)": 12.95, "CCSD(T)": 12.88}, {"member": "e⁻ + OsO2Cl2 → OsO2Cl⁺ + Cl + 2 e⁻", "ωB97M-V": 12.44, "PBE0-D3(BJ)": 12.47, "r²SCAN-D4": 12.4, "B2GP-PLYP-D3(BJ)": 12.22, "CCSD(T)": 12.24}, {"member": "e⁻ + IrO2Cl2 → IrO2Cl⁺ + Cl + 2 e⁻", "note": "In the reference determinant of B2GP-PLYP-D3(BJ), IrO2Cl2 is a mixture of spins (⟨S²⟩ is 0.96, against 0.75 for a pure doublet), which makes B2GP-PLYP-D3(BJ) less sure. In the reference determinant of B2GP-PLYP-D3(BJ), IrO2Cl⁺ is a mixture of spins (⟨S²⟩ is 0.91, against 0.75 for a pure doublet), which makes B2GP-PLYP-D3(BJ) less sure.", "ωB97M-V": 11.83, "PBE0-D3(BJ)": 11.84, "r²SCAN-D4": 11.77, "B2GP-PLYP-D3(BJ)": 11.74, "CCSD(T)": 11.52}, {"member": "e⁻ + SO2Cl2 → SO2Cl⁺ + Cl + 2 e⁻", "ωB97M-V": 12.47, "PBE0-D3(BJ)": 12.56, "r²SCAN-D4": 12.49, "B2GP-PLYP-D3(BJ)": 12.34, "CCSD(T)": 12.39}, {"member": "e⁻ + SeO2Cl2 → SeO2Cl⁺ (rearranged) + Cl + 2 e⁻", "note": "SeO2Cl⁺ has 1 new O–Cl contact at a bonding distance (1.69 Å). So this value isn't comparable with an intact ion's.", "ωB97M-V": 11.56, "PBE0-D3(BJ)": 11.84, "r²SCAN-D4": 11.83, "B2GP-PLYP-D3(BJ)": 11.56, "CCSD(T)": 11.67}, {"member": "e⁻ + TeO2Cl2 → TeO2Cl⁺ (rearranged) + Cl + 2 e⁻", "note": "TeO2Cl⁺ has 1 new O–Cl contact at a bonding distance (1.69 Å). So this value isn't comparable with an intact ion's.", "ωB97M-V": 11.62, "PBE0-D3(BJ)": 11.78, "r²SCAN-D4": 11.81, "B2GP-PLYP-D3(BJ)": 11.53, "CCSD(T)": 11.74}], "agreement": {"margin": 0.05, "all methods": {"on_each_member's_sign": {"agree": 9, "disagree": 0}, "on_each_pair's_order": {"agree": 31, "disagree": 3, "too_close_to_tell": 2}}, "PBE0-D3(BJ) against ωB97M-V": {"on_each_member's_sign": {"agree": 9, "disagree": 0}, "on_each_pair's_order": {"agree": 32, "disagree": 1, "too_close_to_tell": 3}, "mean_difference": 0.0678, "mean_absolute_difference_as_percent_of_the_mean_size": 0.6, "mean_absolute_difference_in_changes_between_members_as_percent_of_their_mean_size": 10.1}, "r²SCAN-D4 against ωB97M-V": {"on_each_member's_sign": {"agree": 9, "disagree": 0}, "on_each_pair's_order": {"agree": 31, "disagree": 1, "too_close_to_tell": 4}, "mean_difference": 0.0689, "mean_absolute_difference_as_percent_of_the_mean_size": 0.8, "mean_absolute_difference_in_changes_between_members_as_percent_of_their_mean_size": 12.8}, "B2GP-PLYP-D3(BJ) against ωB97M-V": {"on_each_member's_sign": {"agree": 9, "disagree": 0}, "on_each_pair's_order": {"agree": 33, "disagree": 0, "too_close_to_tell": 3}, "mean_difference": -0.116, "mean_absolute_difference_as_percent_of_the_mean_size": 0.9, "mean_absolute_difference_in_changes_between_members_as_percent_of_their_mean_size": 5.6}, "CCSD(T) against ωB97M-V": {"on_each_member's_sign": {"agree": 9, "disagree": 0}, "on_each_pair's_order": {"agree": 32, "disagree": 2, "too_close_to_tell": 2}, "mean_difference": -0.0867, "mean_absolute_difference_as_percent_of_the_mean_size": 1.1, "mean_absolute_difference_in_changes_between_members_as_percent_of_their_mean_size": 15.2}}}, {"quantity": "the threshold at 0 K of dissociative attachment, with the electron on what remains, in eV", "methods_and_checks": ["A threshold is the least energy that an electron has to bring for the parts at rest, with no barrier or resonance calculated, and a negative one means that the step gives out energy. Single points in PySCF, in a triple-zeta basis with diffuse functions (quadruple zeta for CCSD(T)), on ωB97X-D3(BJ) structures, with a shared spin–orbit shift and, unless the value is vertical, zero-point energy. A member may never have been made. Each ion has the lowest form that any start reached. Other isomers weren't searched for, and may lie lower. Thresholds of attachment aren't checked against measurements."], "members": [{"member": "e⁻ + CrO2Cl2 → CrO2Cl⁻ + Cl", "note": "ωB97M-V is 0.87 eV from CCSD(T) for this value, so the main value is unsure. CCSD(T) is unsure, since its triples move it by 1.41 eV for this value. Its own record has more doubts.", "ωB97M-V": -0.89, "PBE0-D3(BJ)": -0.6, "r²SCAN-D4": 0.29, "B2GP-PLYP-D3(BJ)": 1.3, "CCSD(T)": -0.02}, {"member": "e⁻ + MoO2Cl2 → MoO2Cl⁻ + Cl", "note": "The singlet of MoO2Cl⁻ lies too close to its triplet to be sure of its spin.", "ωB97M-V": 1.54, "PBE0-D3(BJ)": 1.74, "r²SCAN-D4": 2.06, "B2GP-PLYP-D3(BJ)": 2.08, "CCSD(T)": 1.79}, {"member": "e⁻ + WO2Cl2 → WO2Cl⁻ + Cl", "ωB97M-V": 1.92, "PBE0-D3(BJ)": 2.17, "r²SCAN-D4": 2.38, "B2GP-PLYP-D3(BJ)": 2.21, "CCSD(T)": 1.95}, {"member": "e⁻ + ReO2Cl2 → ReO2Cl⁻ + Cl", "ωB97M-V": 0.61, "PBE0-D3(BJ)": 0.9, "r²SCAN-D4": 1.11, "B2GP-PLYP-D3(BJ)": 0.93, "CCSD(T)": 0.69}, {"member": "e⁻ + OsO2Cl2 → OsO2Cl⁻ + Cl", "ωB97M-V": -0.43, "PBE0-D3(BJ)": -0.16, "r²SCAN-D4": 0.11, "B2GP-PLYP-D3(BJ)": -0.09, "CCSD(T)": -0.36}, {"member": "e⁻ + IrO2Cl2 → IrO2Cl⁻ + Cl", "note": "In the reference determinant of B2GP-PLYP-D3(BJ), IrO2Cl2 is a mixture of spins (⟨S²⟩ is 0.96, against 0.75 for a pure doublet), which makes B2GP-PLYP-D3(BJ) less sure.", "ωB97M-V": -1.46, "PBE0-D3(BJ)": -1.16, "r²SCAN-D4": -0.85, "B2GP-PLYP-D3(BJ)": -1.47, "CCSD(T)": -1.4}, {"member": "e⁻ + SO2Cl2 → SO2Cl⁻ + Cl", "ωB97M-V": -1.61, "PBE0-D3(BJ)": -1.42, "r²SCAN-D4": -1.44, "B2GP-PLYP-D3(BJ)": -1.7, "CCSD(T)": -1.63}, {"member": "e⁻ + SeO2Cl2 → SeO2Cl⁻ + Cl", "ωB97M-V": -2.53, "PBE0-D3(BJ)": -2.35, "r²SCAN-D4": -2.36, "B2GP-PLYP-D3(BJ)": -2.6, "CCSD(T)": -2.49}, {"member": "e⁻ + TeO2Cl2 → TeO2Cl⁻ + Cl", "ωB97M-V": -2.26, "PBE0-D3(BJ)": -2.12, "r²SCAN-D4": -2.09, "B2GP-PLYP-D3(BJ)": -2.31, "CCSD(T)": -2.18}], "agreement": {"margin": 0.05, "all methods": {"on_each_member's_sign": {"agree": 7, "disagree": 2}, "on_each_pair's_order": {"agree": 34, "disagree": 2}}, "PBE0-D3(BJ) against ωB97M-V": {"on_each_member's_sign": {"agree": 9, "disagree": 0}, "on_each_pair's_order": {"agree": 36, "disagree": 0}, "mean_difference": 0.234, "mean_absolute_difference_as_percent_of_the_mean_size": 15.9, "mean_absolute_difference_in_changes_between_members_as_percent_of_their_mean_size": 3.6}, "r²SCAN-D4 against ωB97M-V": {"on_each_member's_sign": {"agree": 7, "disagree": 2}, "on_each_pair's_order": {"agree": 35, "disagree": 1}, "mean_difference": 0.48, "mean_absolute_difference_as_percent_of_the_mean_size": 32.6, "mean_absolute_difference_in_changes_between_members_as_percent_of_their_mean_size": 17.8}, "B2GP-PLYP-D3(BJ) against ωB97M-V": {"on_each_member's_sign": {"agree": 8, "disagree": 1}, "on_each_pair's_order": {"agree": 34, "disagree": 2}, "mean_difference": 0.384, "mean_absolute_difference_as_percent_of_the_mean_size": 29.4, "mean_absolute_difference_in_changes_between_members_as_percent_of_their_mean_size": 34.8}, "CCSD(T) against ωB97M-V": {"on_each_member's_sign": {"agree": 8, "disagree": 0, "too_close_to_tell": 1}, "on_each_pair's_order": {"agree": 35, "disagree": 1}, "mean_difference": 0.162, "mean_absolute_difference_as_percent_of_the_mean_size": 11.3, "mean_absolute_difference_in_changes_between_members_as_percent_of_their_mean_size": 12.5}}}]}